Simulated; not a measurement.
{"formula": "YNpCl6", "space_group": "C2", "property": "magnetic ground state among collinear orders", "method": {"name": "r²SCAN+rVV10", "program": "dft", "known_error": "On compounds of Ce, Yb and the actinides in our tests, it told rightly whether a magnet has a net moment or is an antiferromagnet in 29 of 41, and gave moments to 30 of 43 that have no magnetic order."}, "notes": ["The moments are spins alone, and a site's is that within a sphere whose radius is about 0.4 of its atom's shortest bond.", "The values with spin–orbit coupling rest on a further run, with no atom moved and the spins started along c. All the others leave it out. A small change in an actinide's spin doesn't show that the coupling matters little.", "A partly filled 5f shell has several states in r²SCAN, and a calculation can end in one that is up to 0.1 eV per atom above the lowest, with another gap and another ranking of the magnetic orders.", "The moments on neptunium are the spins alone, without the orbital moment, which opposes the spin and is usually as large or larger. The real moments on neptunium, and their order, may be quite different, or they may vanish.", "r²SCAN puts the filled 5f levels of neptunium too high and the empty ones too low, so the real gap may be much wider than r²SCAN's, as it was by 1.5 to 2 eV in our tests of three dioxides.", "With spin–orbit coupling a gap in r²SCAN+rVV10 is usually too narrow, so it needn't be nearer the real one than the gap without."], "caution": "Some of these results are doubtful; see the notes after them.", "values": {"magnetic_order": "ferromagnetic", "kind_of_order_is_decided_in_this_method": false, "net_moment_μB_per_formula_unit": 4.0, "magnetisation_T": 0.19, "site_moments_μB": {"Np": 3.68}, "with_spin_orbit": {"sizes_of_spin_moments_μB": {"Np": 3.55}, "net_spin_moment_μB_per_formula_unit": 3.88}, "without_it_on_the_same_k_points": {"sizes_of_spin_moments_μB": {"Np": 3.68}, "net_spin_moment_μB_per_formula_unit": 4.0}, "list_of_orders": [{"order": "spins opposed in none of the Np–Np pairs at 6.27 Å, none at 6.96 Å and all at 7.07 Å", "energy_meV_per_magnetic_atom": -0.8}, {"order": "spins opposed in all of the Np–Np pairs at 6.27 Å, none at 6.96 Å and all at 7.07 Å", "energy_meV_per_magnetic_atom": -0.7}, {"order": "spins opposed in all of the Np–Np pairs at 6.27 Å, all at 6.96 Å and half at 7.07 Å", "energy_meV_per_magnetic_atom": -0.5}, {"order": "spins opposed in none of the Np–Np pairs at 6.27 Å, all at 6.96 Å and half at 7.07 Å", "energy_meV_per_magnetic_atom": -0.4}, {"order": "parallel spins", "energy_meV_per_magnetic_atom": 0}]}, "structure": {"cell": {"a": 6.962, "b": 12.316, "c": 6.273, "beta": 111.9}, "sites": [["Y", "2a", 0, 0, 0], ["Np", "2a", 0, 0.3282, 0], ["Cl", "4c", 0.2222, 0.1583, 0.2589], ["Cl", "4c", 0.2381, 0.9901, 0.7572], ["Cl", "4c", 0.2488, 0.3477, 0.7476]], "relaxed_in": "r²SCAN+rVV10", "starting_structure": "a calculated one from the Open Quantum Materials Database"}, "ground_state": {"method": "r²SCAN+rVV10", "program": "dft", "energy_above_hull_meV_per_atom": 88}, "notes_on_the_results": {"notes": ["By their coarse meshes of k-points, the list's energies can be several meV off.", "The lowest orders that were compared lie within 1 meV per magnetic atom of each other, so in this method the crystal would order only below about 10 K, if at all, unless other pairs of spins couple more strongly.", "The magnetic order is undecided, since the lowest states are too close to rank with confidence. One of them has opposed spins and no net moment, and the values are for another.", "This is the lowest state found from six collinear starts. The list's distances and energies, per Np, are from rougher runs with fewer k-points, on the structure relaxed from parallel spins. With the full k-points, and relaxed only where that promised a gain, the best other state lies 0.1 meV per Np higher. The list leaves out further states, from −0.4 up."]}}